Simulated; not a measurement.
{"formula": "W2IrPt", "space_group": "Pmm2", "property": "relaxed structure and formation energy", "method": {"name": "r²SCAN", "program": "our DFT code", "known_error": "On alloys and other crystals with few anions or none in our tests, it missed measured formation enthalpies by 0.05 eV per atom and volumes by 1.5% on average. Its competing phases and elements may have used any of our builds. Put on one zero, their energies agreed within 0.13 meV per atom in nine of ten, but about one magnetic run in fifty ended in another state."}, "notes": ["A learned potential took the relaxation's first steps, and DFT finished it. No distortion of lower symmetry was looked for, except any that an order of spins or orbitals brings, so the crystal may be unstable against one.", "The values with spin–orbit coupling rest on a further run, with no atom moved. All the others leave it out. In our tests on six compounds, our DFT code and VASP differed by 0.01 eV per atom on average in the coupling's effect on the formation energy.", "The hull is built from a list of measured and predicted phases of these elements, in the same method. Most of those were relaxed by a learned potential and then loosely by DFT, which in a few left the potential's cell as it was.", "In our tests the cohesive energies of 22 transition metals missed by 0.4 eV per atom on average, and a compound carries its elements' errors in proportion.", "The states at the Fermi level are averaged over about 0.1 eV.", "A label such as W1 counts that element's sites, in the structure's order.", "The formation energy is relative to bcc W, fcc Ir and fcc Pt.", "Our list of phases has no other structure of this formula, so none was compared."], "structure": {"cell": {"a": 2.755, "b": 4.464, "c": 4.89}, "sites": [["W", "1a", 0, 0, 0], ["W", "1b", 0, 0.5, 0.3366], ["Ir", "1c", 0.5, 0, 0.497], ["Pt", "1d", 0.5, 0.5, 0.8382]], "relaxed_in": "r²SCAN", "before_relaxation": {"source": "a calculated one from the Alexandria database", "space_group": "Pmm2", "cell": {"a": 2.775, "b": 4.491, "c": 4.924}, "sites": [["W", "1a", 0, 0, 0], ["W", "1b", 0, 0.5, 0.3355], ["Ir", "1c", 0.5, 0, 0.497], ["Pt", "1d", 0.5, 0.5, 0.8371]]}}, "values": {"formation_energy_eV_per_atom": -0.283, "energy_above_hull_meV_per_atom": 0, "cohesive_energy_eV_per_atom": 7.47, "band_gap_eV": 0.0, "states_at_fermi_level_per_eV_per_atom": 0.44, "unenhanced_sommerfeld_coefficient_mJ_per_K2_per_mol_of_atoms": 1.05, "density_g_per_cm3": 20.85, "volume_Å3_per_atom": 15.03, "magnetic_order": "none", "formation_energy_with_spin_orbit_eV_per_atom": -0.272, "band_gap_with_spin_orbit_eV": 0.0, "states_at_fermi_level_with_spin_orbit_per_eV_per_atom": 0.45, "dimensions_of_bonding": 3, "is_polar": true, "nearest_neighbours_Å": {"W–Ir": 2.74, "W–Pt": 2.74}, "neighbours": {"W1": "4 Pt at 2.74 Å, 4 W (2 at 2.75 and 2 at 2.77 Å) and 4 Ir (2 at 2.79 and 2 at 2.82 Å) [anticuboctahedron]", "W2": "4 Ir at 2.74 Å, 4 W (2 at 2.75 and 2 at 2.77 Å) and 4 Pt (2 at 2.80 and 2 at 2.81 Å) [anticuboctahedron]", "Ir": "8 W (4 at 2.74, 2 at 2.79 and 2 at 2.82 Å), 2 Ir at 2.75 Å and 2 Pt at 2.79 Å [anticuboctahedron]", "Pt": "8 W (4 at 2.74, 2 at 2.80 and 2 at 2.81 Å), 2 Pt at 2.75 Å and 2 Ir at 2.79 Å [anticuboctahedron]"}, "lowest_mixture_of_other_formulas": [{"formula": "WIr", "space_group": "Pmma", "share_of_atoms": 0.5, "formation_energy_eV_per_atom": -0.301, "structure_is_from": "the Materials Project"}, {"formula": "WPt2", "space_group": "Immm", "share_of_atoms": 0.375, "formation_energy_eV_per_atom": -0.348, "structure_is_from": "the Materials Project"}, {"formula": "W", "share_of_atoms": 0.125}], "energy_above_that_mixture_meV_per_atom": -2}, "notes_on_the_results": {"notes": ["No lower state came from starting with parallel spins."]}, "run_times": {"relaxation_and_ground_state": ["The learned potential PET-MAD, first guess at the structure, which DFT may not use (4 atoms): 10 s on 4 vCPUs (AMD EPYC).", "Our DFT code, r²SCAN single point, 4 runs (4 atoms): from 9 s (144 k-points, spin-polarised) to 13 s (540 k-points, spin-polarised, light settings) on 4 vCPUs (AMD EPYC), summing to 43 s.", "Our DFT code, r²SCAN relaxation (4 atoms, 600 k-points, 6 steps): 21 s on 4 vCPUs (AMD EPYC).", "Our DFT code, r²SCAN relaxation (4 atoms, 3,520 k-points, 6 steps): 19 s on 16 vCPUs (AMD EPYC).", "Our DFT code, r²SCAN single point with band energies (4 atoms, 672 k-points, bands at 558 k-points): 22 s on 4 vCPUs (AMD EPYC).", "Our DFT code, r²SCAN single point with density of states (4 atoms, 2,592 k-points): 37 s on 4 vCPUs (AMD EPYC).", "Our DFT code, r²SCAN+SOC single point with density of states (4 atoms, 2,592 k-points): 35 s on 16 vCPUs (AMD EPYC).", "Together these used 23 vCPU-minutes."]}}